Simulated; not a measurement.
{"formula": "HgPuH2Cl8", "space_group": "P-1", "property": "relaxed structure and formation energy", "method": {"name": "r²SCAN+rVV10", "program": "dft", "known_error": "On molecular and organic crystals with hydrogen in our tests, none with a Hubbard U, it put 14 formation energies 0.1 eV per atom below their measured enthalpies, and made volumes 5% too small, on average."}, "notes": ["A learned potential took the relaxation's first steps, and DFT finished it. No distortion of lower symmetry was looked for, except any that an order of spins or orbitals brings, so the crystal may be unstable against one.", "The values with spin–orbit coupling rest on a further run, with no atom moved and the spins started along c. All the others leave it out. With Pa to Cm we haven't tested the coupling's effect on the formation energy against measurement, and it can differ much between functionals and between programs.", "The hull is built from a list of measured and predicted phases of these elements, in the same method. Most of those were relaxed by a learned potential and then loosely by DFT, which in a few left the potential's cell as it was.", "In our tests the cohesive energies of Th to Cm missed by up to 1 eV per atom.", "The density takes Pu's mass number as 244.", "A label such as Cl1 counts that element's sites, in the structure's order.", "Through its 6 Cl, Hg shares edges with 2 Pu. Through its 6 Cl, Pu shares edges with 2 Hg.", "Our list of phases has no other structure of this formula, so none was compared.", "A partly filled 5f shell has several states in r²SCAN, and a calculation can end in one that is up to 0.1 eV per atom above the lowest, with another gap and another ranking of the magnetic orders.", "The moments on plutonium are the spins alone, without the orbital moment, which opposes the spin and is usually as large or larger. The real moments on plutonium, and their order, may be quite different, or they may vanish.", "Plutonium has no stable isotope, so this crystal is radioactive.", "r²SCAN+rVV10 can choose the wrong magnetic order, or give one to a crystal that really has none."], "caution": "Some of these results are doubtful; see the notes after them.", "values": {"formation_energy_eV_per_atom": -1.274, "energy_above_hull_meV_per_atom": 44, "cohesive_energy_eV_per_atom": 2.91, "band_gap_eV": 1.18, "gap_is_direct": false, "least_direct_gap_eV": 1.19, "density_g_per_cm3": 4.03, "volume_Å3_per_atom": 25.05, "magnetic_order": "ferromagnetic", "kind_of_order_is_decided_in_this_method": false, "net_moment_μB_per_formula_unit": 4.0, "formation_energy_with_spin_orbit_eV_per_atom": -1.282, "band_gap_with_spin_orbit_eV": 1.2, "dimensions_of_bonding": 1, "is_polar": false, "nearest_neighbours_Å": {"H–Cl": 1.32, "Pu–Cl": 2.56, "Hg–Cl": 2.61}, "neighbours": {"Hg": "6 Cl (2 at 2.61, 2 at 2.65 and 2 at 2.80 Å) [HgCl₆ octahedron]", "Pu": "6 Cl (2 at 2.56, 2 at 2.63 and 2 at 2.64 Å) [PuCl₆ octahedron, angles 87 to 93°]", "H": "1 Cl at 1.32 Å, facing 1 Cl at 2.16 Å (Cl–H···Cl 174°)", "Cl1 and Cl2": "1 Pu at 2.63 to 2.64 Å and 1 Hg at 2.61 to 2.65 Å", "Cl3": "1 H at 2.16 Å (bonded to another atom) and 1 Pu at 2.56 Å", "Cl4": "1 H at 1.32 Å and 1 Hg at 2.80 Å"}, "shortest_distances_of_other_pairs_Å": {"Hg–Pu": 3.81}, "lowest_mixture_of_other_formulas": [{"formula": "PuCl4", "space_group": "C2/c", "share_of_atoms": 0.417, "formation_energy_eV_per_atom": -2.151, "structure_is_by_analogy": true}, {"formula": "HCl", "space_group": "Cmc2_1", "share_of_atoms": 0.333, "formation_energy_eV_per_atom": -0.632, "structure_is_from": "the Materials Project"}, {"formula": "HgCl2", "space_group": "Pnma", "share_of_atoms": 0.25, "formation_energy_eV_per_atom": -0.845, "structure_is_from": "the Materials Project"}], "energy_above_that_mixture_meV_per_atom": 44}, "structure": {"cell": {"a": 6.11, "b": 6.464, "c": 7.617, "alpha": 90.03, "beta": 90.21, "gamma": 87.82}, "sites": [["Hg", "1a", 0, 0, 0], ["Pu", "1b", 0, 0, 0.5], ["H", "2i", 0.2655, 0.3427, 0.1896], ["Cl", "2i", 0.2411, 0.8231, 0.2518], ["Cl", "2i", 0.245, 0.8345, 0.7539], ["Cl", "2i", 0.246, 0.3103, 0.471], ["Cl", "2i", 0.2666, 0.3426, 0.0166]], "relaxed_in": "r²SCAN+rVV10", "before_relaxation": {"source": "a calculated one from the Alexandria database", "space_group": "P-1", "cell": {"a": 6.79, "b": 7.206, "c": 7.725, "alpha": 89.79, "beta": 87.54, "gamma": 89.43}, "sites": [["Hg", "1a", 0, 0, 0], ["Pu", "1b", 0, 0, 0.5], ["H", "2i", 0.2543, 0.318, 0.1897], ["Cl", "2i", 0.2151, 0.8254, 0.2664], ["Cl", "2i", 0.218, 0.8668, 0.7604], ["Cl", "2i", 0.226, 0.2802, 0.4651], ["Cl", "2i", 0.263, 0.3246, 0.0186]]}}, "notes_on_the_results": {"notes": ["The lowest orders that were compared lie within 1 meV per magnetic atom of each other, so in this method the crystal would order only below about 10 K, if at all, unless other pairs of spins couple more strongly.", "The strongest bonds, judged by their lengths, form chains, and the shortest contact between those is H–Cl at 3.14 Å. Between atoms other than H it is Cl–Cl at 3.58 Å.", "The formation energy is relative to solid Hg, distorted δ-Pu (not its usual form, antiferromagnetic in r²SCAN+rVV10, unlike the real metal), H₂ molecules and Cl₂ molecules.", "The magnetic order is undecided, since the lowest states are too close to rank with confidence.", "The band gap is indirect, from the zone-boundary point k = (0.5, 0, −0.5) to the zone-boundary point k = (0, 0, 0.5). Both edges of the gap belong to the majority spin. The least direct gap within one spin lies at the zone-boundary point k = (0.5, 0, −0.5). r²SCAN puts the filled 5f levels of plutonium too high and the empty ones too low, so the real gap may be much wider than r²SCAN's, as it was by 1.5 to 2 eV in our tests of three dioxides. Here k is in the reciprocal axes of the conventional cell."]}, "run_times": {"relaxation_and_ground_state": ["The learned potential PET-OMat, first guess at the structure, which DFT may not use (12 atoms): 8 s on 4 vCPUs (Intel Xeon).", "r²SCAN+rVV10 single point, 14 runs (spin-polarised): from 19 s (24 atoms, 12 k-points, light settings) to 74 s (24 atoms, 30 k-points, light settings) on 16 vCPUs, summing to 9.9 min.", "r²SCAN+rVV10 single point, 5 runs (12 atoms, 24 k-points, spin-polarised, light settings): 66 to 83 s each on 4 vCPUs (Intel Xeon), summing to 6.1 min.", "r²SCAN+rVV10 relaxation, 5 runs (spin-polarised): from 28 s (12 atoms, 36 k-points, 2 steps) to 7.9 min (12 atoms, 36 k-points, 19 steps) on 16 vCPUs, summing to 17 min.", "r²SCAN+rVV10 single point with band energies, 3 runs (12 atoms, spin-polarised): from 18 s (24 k-points, bands at 16 k-points) to 1.8 min (144 k-points, bands at 53 k-points) on 16 vCPUs, summing to 2.8 min.", "r²SCAN+rVV10+SOC single point with band energies (12 atoms, 24 k-points, bands at 16 k-points): 65 s on 16 vCPUs (AMD EPYC).", "Together these used 8.5 vCPU-hours."]}}